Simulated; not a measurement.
{"defect": "interstitial H", "place": "9.6 Å from the electrode's outer plane at interface 1, in the amorphous HfO₂", "stack": "amorphous HfO₂ between TaN(001) electrodes with 4.8 more O per nm²", "series": ["Interstitial H, in a stack of amorphous HfO₂ between TaN(001) electrodes with 4.8 more O per nm², by its depth", "Interstitials in the middle of the oxide, in a stack of amorphous HfO₂ between TaN(001) electrodes with 4.8 more O per nm², by the element", "Interstitial H in the middle of the oxide, for amorphous HfO₂ between electrodes, by the electrode"], "model": "The clean cell has 313 atoms and an area of 126 Å², with sides of 11.2 and 11.2 Å. It repeats the electrode and the oxide with no vacuum, so it's a shorted capacitor with two interfaces, whose outer planes of metal are 19.8 Å apart. The electrode is 5 atomic planes of stoichiometric rock-salt TaN(001). It has r²SCAN's lattice. The oxide has 6 O atoms beyond its formula for each interface. So thin a glass lies partly in layers along the electrodes. The learned potential PET-MAD melted the oxide and cooled it over 19 ps to its bulk's density, with springs that kept the electrode whole and the layers from mixing. r²SCAN took the lowest of 3 such stacks, tried 14 local disturbances on it (none of the last round lowered it by over 0.06 eV), and relaxed its atoms and period. It is one model, and a real interface has many structures. A barrier comes from a straight line through the oxide's inner potentials, extended towards the metal, though in a glass they can bend. ", "method": "Plane-wave PAW DFT, with waves that fade out about a cutoff of 510 eV and end at 561, a shifted 2×2×1 k-mesh and 0.2 eV of Gaussian smearing, extrapolated to none. The meta-GGA r²SCAN and the screened hybrid HSE06 each relaxed all the atoms, and the meta-GGA LAK is a single point on r²SCAN's structures. Each functional's last run had a search for lower electronic states, and a free spin unless a note says otherwise. A hybrid gives the oxide the widest gap of these, and is the least suited to the metal. The learned potential PET-MAD relaxed 28 starts at this site. r²SCAN relaxed 3 of the resulting forms, and then the lowest with its ions moved as for a higher and a lower charge. HSE06 began from r²SCAN's lowest, from any near rival of another charge, and with those moves if a level lay near the Fermi level. Before r²SCAN's lowest form was chosen, another learned potential relaxed 64 distortions of the best so far, which gave no new form to try. The lattice is the clean stack's. Every formation energy includes r²SCAN's step to a 4×4×1 mesh, which is +0.01 eV. The oxide's band edges are its bulk's in the same functional, lined up by the potential at its inner atoms. A glass's lie in the tails of its bands. The cell is neutral, so any charge on the defect comes from the electrodes, whose Fermi level sets it. Every value is for this cell's 8.0 × 10¹³ defects per cm², with no correction to a lone defect. Inside the oxide that density favours smaller charges, lowers a positive defect's levels and raises a negative one's. No value has vibrations or temperature.", "known_errors": "Against 10 measured barriers for electrons, in stacks with stoichiometric interfaces, HSE06 was 1.34 eV off on average (42% of their size), mostly too low. That failed our check, as it did no better between like cases than predicting no change. Against 8 measured barriers for electrons, in stacks with oxidised interfaces, HSE06 was 0.80 eV off on average (25% of their size), mostly too low. That failed our check, as it did no better between like cases than predicting no change. A defect's shift of the barrier had the measured sign in 9 of 9 cases in HSE06, as a median over sites, though 7 of those medians were under 0.1 eV. No formation energy or size of a shift was checked. Where this model's barriers differ from a real gate's, a defect inside the oxide can take another charge there, and its energy differs by about its charge times that. In r²SCAN, doubling the cell's area (at one k-point) lowered the formation energies of charged defects inside the oxide by 0.07 to 0.21 eV in HfO₂ (four cases, averaging 3.5% of their mean size) and by 0.4 to 0.5 eV in SiO₂ (three, 23%). It moved two in amorphous Al₂O₃ by −0.1 and +0.7 eV, the second of which had rebuilt the small cell's glass, and two at an interface by up to 0.06 eV. A harder search, from other random starts, agreed within 0.02 eV in 22 of 23 sampled cases, and lowered one O vacancy in a glass by 1.4 eV (23%). Both used only PET-MAD. Further starts from another learned potential lowered 5 of 50 cases by over 0.1 eV, by a median of 0.4 eV (19%) and up to 4.8, and the method says whether this case had those. No search annealed, so a lower form can still be missed, above all in a glass.", "notes": ["In r²SCAN the bonding also changed over 5 Å from the defect (Hf163–O265), which is particular to this model, and the bands' shifts include that dipole.", "Only places within 3 to 4 Å of one void were tried, and in a glass a search from 1 Å away has ended half an eV apart."], "conventions": "A formation energy exchanges atoms with H₂ molecules. Edges and peaks count from the Fermi level, and the near atoms' places from the defect, with z rising through the oxide from interface 1 to 2. The barrier runs from the Fermi level to the oxide's conduction edge, and HSE06's is for its own relaxed stack. The bands' shift fades towards a far electrode because the two are shorted. A peak is one in the density of Kohn–Sham states on the oxide's atoms near the defect, between −5 and +2.8 eV, and isn't a charge transition level. An orbital of both spins that lay wholly on those atoms would count as two states. The defect's charge state counts from the clean site, and is inferred from the count of electrons, the spin and the electrode's gain of Bader electrons, where those agree. Other charge states are given if they were found within 0.7 eV in r²SCAN, or 0.35 in HSE06. The electrode's gain is a tenth to four fifths of the charge, since the oxide's polarisation offsets part of it, and its outer layer can take part.", "formation_energy_eV": {"HSE06": -0.1, "LAK": -0.25, "r²SCAN": -0.23}, "inferred_charge_state": {"HSE06": "−1", "LAK": "−1", "r²SCAN": "−1"}, "electron_barrier_of_the_clean_interface_eV": {"HSE06": 1.69, "LAK": 1.32, "r²SCAN": 1.32}, "agreement_of_the_functionals": {"formation_energy": "the same sign in all, with a spread of 0.15 eV, or 78% of its mean size"}, "relaxed_structure": {"HSE06": {"bonds_angstrom": {"H314": {"Hf246": 1.95, "Hf301": 1.99, "Hf268": 2.02}}, "new_bonds_between_host_atoms_angstrom": {"O155–Hf301": 2.57, "O224–Hf279": 2.49}, "broken_bonds_angstrom": {"O257–Hf301": 2.91}, "largest_move_of_a_host_atom_angstrom": {"within 5 Å": 0.4, "beyond": 0.2}, "near_atoms_angstrom": {"H314": [0.0, 0.0, 0.0], "Hf246": [-0.74, 0.8, -1.61], "Hf301": [1.0, -1.57, -0.69], "Hf268": [-1.07, -0.25, 1.7], "O155": [1.04, -0.81, 1.76], "O219": [-2.12, 0.72, 0.09], "O253": [1.18, 0.12, -1.96], "O293": [0.0, 2.26, -0.4], "O249": [-0.86, -2.04, 0.78], "O221": [-1.0, -1.37, -1.72], "O224": [-0.62, 1.74, 2.05], "O267": [2.75, 1.12, 0.95], "Hf279": [1.42, 2.73, 1.01], "O207": [3.09, -1.29, -0.11], "Hf218": [-1.75, 2.91, 0.5], "O264": [1.48, -3.25, 0.59], "Hf229": [-2.15, -2.95, -0.52]}}, "r²SCAN": {"bonds_angstrom": {"H314": {"Hf246": 1.94, "Hf301": 1.98, "Hf268": 2.02}}, "new_bonds_between_host_atoms_angstrom": {"Hf163–O265": 2.75, "Hf180–O306": 2.6, "O224–Hf279": 2.46}, "broken_bonds_angstrom": {"O257–Hf301": 2.93}, "largest_move_of_a_host_atom_angstrom": {"within 5 Å": 0.41, "beyond": 0.19}}}, "other_minima_without_the_electronic_search": {"r²SCAN": [{"eV_higher": 1.01, "bonded_to": "one O"}, {"eV_higher": 1.41, "bonded_to": "one O"}]}, "electrons": {"HSE06": {"oxide_edges_nearest_the_defect_in_the_clean_stack_eV": {"valence": -3.94, "conduction": 1.61}, "those_edges_as_the_layer_of_defects_shifts_them_eV": {"valence": -3.68, "conduction": 1.87}, "peaks_that_it_adds_in_that_gap": [{"eV": -3.47, "state": "filled", "states_on_the_near_atoms": 1.5, "mostly_on": ["H314", "O293", "O155"]}], "bader_electrons_gained_by_the_electrode": -0.44, "bader_charges": {"H314": -0.56, "Hf246": 2.66, "Hf301": 2.71, "Hf268": 2.73}, "their_changes_from_the_clean_stack": {"Hf246": -0.04, "Hf301": 0.0, "Hf268": -0.03}, "spin_on_the_near_atoms_muB": 0.0, "shift_of_the_oxide's_bands_eV_by_distance_from_that_interface": {"4 Å": 0.16, "7 Å": 0.26, "10 Å": 0.26, "13 Å": 0.17, "16 Å": 0.13}}, "LAK": {"oxide_edges_nearest_the_defect_in_the_clean_stack_eV": {"valence": -3.35, "conduction": 1.23}, "those_edges_as_the_layer_of_defects_shifts_them_eV": {"valence": -3.11, "conduction": 1.48}, "peaks_that_it_adds_in_that_gap": "none found", "bader_electrons_gained_by_the_electrode": -0.46, "bader_charges": {"H314": -0.59, "Hf246": 2.68, "Hf301": 2.72, "Hf268": 2.74}, "their_changes_from_the_clean_stack": {"Hf246": -0.03, "Hf301": 0.01, "Hf268": -0.02}, "spin_on_the_near_atoms_muB": 0.0, "shift_of_the_oxide's_bands_eV_by_distance_from_that_interface": {"4 Å": 0.15, "7 Å": 0.25, "10 Å": 0.24, "13 Å": 0.16, "16 Å": 0.12}}, "r²SCAN": {"oxide_edges_nearest_the_defect_in_the_clean_stack_eV": {"valence": -3.21, "conduction": 1.23}, "those_edges_as_the_layer_of_defects_shifts_them_eV": {"valence": -2.97, "conduction": 1.47}, "peaks_that_it_adds_in_that_gap": "none found", "bader_electrons_gained_by_the_electrode": -0.43, "bader_charges": {"H314": -0.56, "Hf246": 2.62, "Hf301": 2.67, "Hf268": 2.69}, "their_changes_from_the_clean_stack": {"Hf246": -0.04, "Hf301": 0.0, "Hf268": -0.03}, "spin_on_the_near_atoms_muB": 0.0, "shift_of_the_oxide's_bands_eV_by_distance_from_that_interface": {"4 Å": 0.14, "7 Å": 0.24, "10 Å": 0.23, "13 Å": 0.15, "16 Å": 0.12}}}, "run_times": ["search of the defect's forms with the learned potential PET-MAD (314 atoms): 379 s on 16 vCPUs (Intel Xeon).", "relaxation with r²SCAN, 6 runs (313 to 314 atoms): 172 to 3,463 s each on 32 vCPUs (AMD EPYC, Intel Xeon).", "single point with r²SCAN, 4 runs (313 to 314 atoms): 462 to 1,672 s each on 32 vCPUs (AMD EPYC).", "relaxations with a learned potential, and not DFT (314 atoms): 13 s on one shared H100.", "single point with HSE06, 2 runs (313 to 314 atoms): 318 to 405 s each on one H200.", "relaxation with HSE06, 2 runs (313 to 314 atoms): 64 to 109 s each on one H200.", "single point with HSE06 (313 atoms): 336 s on one H100.", "single point with LAK, 2 runs (313 to 314 atoms): 1,444 to 3,299 s each on 32 vCPUs (AMD EPYC)."]}